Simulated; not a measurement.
{"formula": "CdGeAsP", "space_group": "Cc", "property": "second-order optical susceptibility", "method": {"name": "r²SCAN perturbation theory to third order, for the electrons at low frequency with the ions held", "program": "The DFT code, with our own scripts for the figures over directions", "known_error": "The error of these figures isn't known, since our tests against measurement counted no such run."}, "notes": ["The response has local fields but no excitons, and keeps r²SCAN's own gap, which is about 0.7 eV on its k-mesh, though a mesh can miss the band edges."], "caution": "Some of these results are doubtful; see the notes after them.", "structure": {"cell": {"a": 8.302, "b": 8.304, "c": 6.871, "beta": 126.49}, "sites": [["Cd", "4a", 0, 0.1343, 0], ["Ge", "4a", 0.0128, 0.3795, 0.5005], ["As", "4a", 0.1481, 0.1378, 0.7493], ["P", "4a", 0.1182, 0.3931, 0.2513]], "relaxed_in": "r²SCAN", "starting_structure": "a calculated one from the Open Quantum Materials Database"}, "values": {"powder_d_pm_per_V": null, "largest_d_with_pump_and_harmonic_polarised_alike_pm_per_V": null}, "ground_state": {"method": "r²SCAN", "program": "dft", "energy_above_hull_meV_per_atom": 3, "magnetic_order": "none"}, "notes_on_the_results": {"notes": ["This run failed a check, so its figures are only in these notes, as calculated, and aren't given as values. In r²SCAN the least direct gap is only 0.65 eV, under our limit of 0.7 eV, below which a response of third order depends strongly on the gap, and may not be converged.", "d = χ⁽²⁾/2 in pm/V, with x along a, y along b and z normal to both: d₃₁ = −207, d₃₂ = +204, d₁₁ = +20.2, d₁₃ = −11.6, d₁₂ = −3.59, d₃₃ = +1.77, and symmetry gives the rest.", "Kurtz and Perry's root mean square over orientations, as for a powder, is 174 pm/V. With the pump and its harmonic polarised alike, d reaches 241 pm/V, at θ = 57° from z and φ = 180° from x.", "The electrons' refractive index at low frequency is 3.498 for light polarised at θ = 80° from z and φ = 180° from x; 3.502 along b; 3.571 at θ = 10° from z and φ = 0° from x (x lies along a, and z is normal to a and b). Miller's ratio, the powder's d over the cube of the mean susceptibility of 11.4, is 0.117 pm/V. The run bounds its own numerical error at 0.79 pm/V in an entry of d.", "The remaining notes are on the crystal's structure and ground state.", "At its size, the gap in r²SCAN is typically 20 to 40% too narrow, by our tests, and can be under half the real one."]}, "run_times": {"this_property": ["r²SCAN DFPT Raman tensors and χ⁽²⁾ with their ground state (8 atoms, 4×4×4 k-mesh, 648-point k-mesh for the density and further k-points of its own for the field's response): 19 min on 16 vCPUs (AMD EPYC)."]}}